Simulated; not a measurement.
{"formula": "MoGa2", "space_group": "Cmcm", "property": "relaxed structure and formation energy", "method": {"name": "r²SCAN", "program": "dft", "known_error": "On alloys and other crystals with few anions or none in our tests, it missed measured formation enthalpies by 0.05 eV per atom and volumes by 1.5% on average. Its competing phases and elements may have used any of our builds. Put on one zero, their energies agreed within 0.13 meV per atom in nine of ten, but about one magnetic run in fifty ended in another state."}, "notes": ["A learned potential took the relaxation's first steps, and DFT finished it. No distortion of lower symmetry was looked for, except any that an order of spins or orbitals brings, so the crystal may be unstable against one.", "The hull is built from a list of measured and predicted phases of these elements, in the same method. Most of those were relaxed by a learned potential and then loosely by DFT, which in a few left the potential's cell as it was.", "In our tests the cohesive energies of 22 transition metals missed by 0.4 eV per atom on average, and a compound carries its elements' errors in proportion.", "The states at the Fermi level are averaged over about 0.1 eV.", "A label such as Ga1 counts that element's sites, in the structure's order.", "The formation energy is relative to bcc Mo and α-Ga.", "Our list of phases has no other structure of this formula, so none was compared."], "values": {"formation_energy_eV_per_atom": -0.184, "energy_above_hull_meV_per_atom": 0, "cohesive_energy_eV_per_atom": 3.95, "band_gap_eV": 0.0, "states_at_fermi_level_per_eV_per_atom": 0.28, "unenhanced_sommerfeld_coefficient_mJ_per_K2_per_mol_of_atoms": 0.66, "density_g_per_cm3": 8.64, "volume_Å3_per_atom": 15.09, "magnetic_order": "none", "dimensions_of_bonding": 3, "is_polar": false, "nearest_neighbours_Å": {"Ga–Ga": 2.56, "Mo–Ga": 2.61}, "neighbours": {"Mo": "10 Ga at 2.61 to 2.90 Å and 2 Mo at 3.29 Å", "Ga1": "6 Ga (2 at 2.56, 2 at 3.10 and 2 at 3.13 Å) and 6 Mo (4 at 2.61 and 2 at 2.90 Å) [distorted cuboctahedron]", "Ga2": "8 Ga (4 at 2.57, 2 at 3.10 and 2 at 3.13 Å) and 4 Mo (2 at 2.72 and 2 at 2.77 Å) [distorted cuboctahedron]"}, "lowest_mixture_of_other_formulas": [{"formula": "MoGa4", "space_group": "Im-3m", "share_of_atoms": 0.758, "formation_energy_eV_per_atom": -0.175, "structure_is_by_analogy": true}, {"formula": "Mo3Ga", "space_group": "Pm-3n", "share_of_atoms": 0.242, "formation_energy_eV_per_atom": -0.187, "structure_is_from": "the Materials Project"}], "energy_above_that_mixture_meV_per_atom": -6}, "structure": {"cell": {"a": 3.623, "b": 13.702, "c": 3.647}, "sites": [["Mo", "4c", 0, 0.0998, 0.25], ["Ga", "4c", 0, 0.4345, 0.25], ["Ga", "4c", 0, 0.7481, 0.25]], "relaxed_in": "r²SCAN", "before_relaxation": {"source": "a calculated one from the Alexandria database", "space_group": "Cmcm", "cell": {"a": 3.647, "b": 13.805, "c": 3.685}, "sites": [["Mo", "4c", 0, 0.0997, 0.25], ["Ga", "4c", 0, 0.4339, 0.25], ["Ga", "4c", 0, 0.7482, 0.25]]}}, "notes_on_the_results": {"notes": ["The relaxed crystal is itself among the listed phases, one from Alexandria.", "No lower state came from starting with parallel spins. The first, coarse run had moments, which died in the relaxation.", "It has no gap, as the valence and conduction bands overlap, by at least 0.56 eV."]}, "run_times": {"relaxation_and_ground_state": ["The learned potential PET-MAD, first guess at the structure, which DFT may not use (6 atoms): 9 s on 4 vCPUs (Intel Xeon).", "r²SCAN single point, 5 runs (6 atoms): from 6 s (384 k-points, light settings) to 14 s (1,080 k-points) on 4 vCPUs (AMD EPYC), summing to 53 s.", "r²SCAN relaxation, 2 runs (6 atoms, 450 k-points, spin-polarised, 6 steps): 12 to 13 s each on 16 vCPUs (AMD EPYC).", "r²SCAN single point with band energies, 2 runs (6 atoms, 540 k-points): 7 s (bands at 400 k-points) and 12 s (bands at 1,286 k-points) on 16 vCPUs (AMD EPYC).", "r²SCAN single point with band energies, 2 runs (6 atoms, 540 k-points): 11 s (bands at 17 k-points) and 11 s (bands at 26 k-points) on 4 vCPUs (AMD EPYC).", "Together these used 17 vCPU-minutes."]}}